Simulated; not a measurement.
{"guest": "P", "face": "C54-TiSi₂(131)", "about": "P in place of Si, from the face inwards. That bears on whether it gathers at the face of a growing film of TiSi2, or is buried in it. The face was cut from the crystal with a = 4.81, b = 8.27, c = 8.54 Å, with Si and Ti outermost.", "method": "Plane-wave PAW DFT in VASP 6.6.1, with its usual datasets at 450 eV. rev-vdW-DF2 made the structures, from the proposals of the learned potential PET-MAD. RPBE, BEEF-vdW and r²SCAN+rVV10 are single points on those, with all lengths scaled to each one's own lattice. The face is an ideal one, in a small cell with no other defect, and energies are electronic unless they say otherwise. The slab is Ti20Si40, 9.8 Å thick with its lowest 18 atoms held, in a cell of 0.74 nm² by 23.3 Å. Its k-mesh is 3×2 shifted for structures and 4×4 shifted for energies, which are extrapolated from a Gaussian smearing of 0.2 eV, and have a dipole correction. The slab's runs have no spin, and each state was tested for a magnet from one start in rev-vdW-DF2. Against rev-vdW-DF2's, lengths are +0.7% in RPBE, -0.1% in BEEF-vdW, -0.4% in r²SCAN+rVV10. The guest is counted from PH3 less 3/2 H2, in the gas, and the atom that it replaces from solid Si, which needn't be in equilibrium with this compound.", "search": "One Si atom was replaced in each of 4 of its planes. At each site, PET-MAD relaxed 32 starts up to 1.5 Å off the site, and DFT the lowest one or two that stayed within 2.4 Å of it and left the other atoms on theirs. Any structure in which whole planes of the film had slid was set aside, even if lower, since these values are for the unfaulted film. The guest may be lower between the atoms, on top of the face, or where a neighbour has filled the site, none of which is sought here, and nor is any barrier.", "known_errors": ["Our check against measurements, mostly quoted ones, had only lone atoms in pure metals, with no halogen and only two on a lattice site. It added the interstitials' zero-point energies. For the deepest H's energy against the enthalpy of solution in the bulk, in 14 cases (H), rev-vdW-DF2 was off by a mean 0.11 eV (24% of their mean size), and by 21% in the changes between them, which met our mark. The first figure is 42% in RPBE, 52% in BEEF-vdW and 23% in r²SCAN+rVV10. For the face's state against the deepest, beside the enthalpy of segregation, in 15 cases (C, S, Si and H), rev-vdW-DF2 was off by a mean 0.29 eV (23% of their mean size), and by 56% in the changes between them, which missed our mark. The first figure is 25% in RPBE, 25% in BEEF-vdW and 30% in r²SCAN+rVV10. Those on a lattice site were off by 0.70 eV (50%) and 0.75 eV (79%), against measurements that we had marked beforehand as weak.", "In random samples, the differences between a case's states and tops moved by a mean 0.01 eV (1% of their mean size) and at most 0.10 eV, in 174 cases, with two more k-points each way in rev-vdW-DF2. Lone atoms' formation energies then moved by a mean 0.01 eV (1% of their mean size) and at most 0.14 eV, in 171 cases. The Bader charges' grid wasn't tested.", "Our DFT code, a second code with its own datasets, differed on the energies between states and tops by a mean 0.02 eV (1% of their mean size) and at most 0.14 eV, in 122 cases, and in r²SCAN+rVV10 by a mean 0.02 eV (1% of their mean size) and at most 0.15 eV, in 122 cases. It didn't repeat the formation energies.", "On lattice sites, a larger slab moved those differences in rev-vdW-DF2 by a mean 0.11 eV (13% of their mean size) and at most 0.53 eV, in 18 cases, and the formation energies by a mean 0.09 eV (5% of their mean size) and at most 0.59 eV, in 20 cases.", "Between the atoms, a larger slab moved those differences in rev-vdW-DF2 by a mean 0.08 eV (4% of their mean size) and at most 0.37 eV, in 9 cases, and the formation energies by a mean 0.05 eV (4% of their mean size) and at most 0.20 eV, in 9 cases.", "With three times the starts, on the same potential, 1 of 119 states and 1 of 15 tops were new or over 0.05 eV lower."], "sites": [{"site_under_the_outermost_atoms_Å": 0.0, "the_guest_lies": "in the site", "formation_energy_eV": {"rev-vdW-DF2": -1.2, "RPBE": -0.73, "BEEF-vdW": -1.06, "r²SCAN+rVV10": -1.11, "range": "0.47 eV, 46% of their mean size", "signs": "agree"}, "energy_over_that_at_4.6_Å_eV": {"rev-vdW-DF2": -0.42, "RPBE": -0.48, "BEEF-vdW": -0.5, "r²SCAN+rVV10": -0.47, "range": "0.08 eV, 17% of their mean size", "signs": "agree"}, "in_rev-vdW-DF2": {"move_off_the_site_Å": 0.14, "height_over_the_clean_face's_outermost_atoms_Å": 0.02, "nearest_neighbours_Å": {"Si": [2.46, 2.82, 2.99], "Ti": [2.47, 2.51, 2.64, 2.7]}, "bader_charge_e": -1.09, "largest_move_of_a_film_atom_Å": 0.16, "it_and_its_neighbours_Å": "P 0.00 0.00 0.02; Si 1.24 -2.03 -0.62; Ti 0.62 2.30 -0.61; Ti -1.41 -1.98 -0.60; Ti 2.63 -0.02 -0.09; Ti -1.41 0.64 -2.20; Si 1.33 0.63 -2.39; Si -2.99 0.07 -0.03"}}, {"site_under_the_outermost_atoms_Å": 0.5, "the_guest_lies": "in the site", "formation_energy_eV": {"rev-vdW-DF2": -0.92, "RPBE": -0.41, "BEEF-vdW": -0.73, "r²SCAN+rVV10": -0.78, "range": "0.51 eV, 72% of their mean size", "signs": "agree"}, "energy_over_that_at_4.6_Å_eV": {"rev-vdW-DF2": -0.14, "RPBE": -0.16, "BEEF-vdW": -0.17, "r²SCAN+rVV10": -0.13, "range": "0.04 eV, 27% of their mean size", "signs": "agree"}, "in_rev-vdW-DF2": {"move_off_the_site_Å": 0.05, "height_over_the_clean_face's_outermost_atoms_Å": -0.52, "nearest_neighbours_Å": {"Ti": [2.49, 2.49, 2.6, 2.74], "Si": [2.51, 2.53, 2.85]}, "bader_charge_e": -1.02, "largest_move_of_a_film_atom_Å": 0.13, "it_and_its_neighbours_Å": "P 0.00 0.00 -0.52; Ti 0.57 -1.67 -2.27; Ti -1.48 1.96 -0.10; Si -0.88 -2.30 -0.01; Si 1.28 2.14 -0.06; Ti 2.60 0.00 -0.64; Ti -1.45 0.63 -2.76; Si 1.31 0.68 -2.95"}}, {"site_under_the_outermost_atoms_Å": 2.8, "the_guest_lies": "in the site", "formation_energy_eV": {"rev-vdW-DF2": -0.78, "RPBE": -0.24, "BEEF-vdW": -0.55, "r²SCAN+rVV10": -0.63, "range": "0.54 eV, 98% of their mean size", "signs": "agree"}, "energy_over_that_at_4.6_Å_eV": {"rev-vdW-DF2": 0.0, "RPBE": 0.01, "BEEF-vdW": 0.01, "r²SCAN+rVV10": 0.02, "range": "0.02 eV, of values near zero", "signs": "too near zero to tell"}, "in_rev-vdW-DF2": {"move_off_the_site_Å": 0.04, "height_over_the_clean_face's_outermost_atoms_Å": -2.79, "nearest_neighbours_Å": {"Si": [2.5, 2.56, 2.6, 2.88, 2.88], "Ti": [2.5, 2.53, 2.6, 2.7, 2.81]}, "bader_charge_e": -1.08, "largest_move_of_a_film_atom_Å": 0.08, "it_and_its_neighbours_Å": "P 0.00 0.00 -2.79; Si 1.31 2.08 -2.34; Ti 0.63 -1.66 -4.56; Ti -1.41 2.05 -2.33; Si -0.80 -2.39 -2.34; Si 1.22 -0.58 -0.57; Ti -1.41 -0.60 -0.69; Ti 2.70 0.02 -2.83; Ti -1.39 0.67 -5.14; Si 1.37 0.69 -5.23; Si -2.88 0.04 -2.91"}}, {"site_under_the_outermost_atoms_Å": 4.6, "the_guest_lies": "in the site", "formation_energy_eV": {"rev-vdW-DF2": -0.79, "RPBE": -0.25, "BEEF-vdW": -0.56, "r²SCAN+rVV10": -0.64, "range": "0.54 eV, 96% of their mean size", "signs": "agree"}, "in_rev-vdW-DF2": {"move_off_the_site_Å": 0.03, "height_over_the_clean_face's_outermost_atoms_Å": -4.56, "nearest_neighbours_Å": {"Ti": [2.5, 2.51, 2.68, 2.7, 2.76], "Si": [2.55, 2.58, 2.68, 2.87, 2.88]}, "bader_charge_e": -1.05, "largest_move_of_a_film_atom_Å": 0.07, "it_and_its_neighbours_Å": "P 0.00 0.00 -4.56; Ti 0.67 2.33 -5.16; Ti -1.38 -2.01 -5.15; Si -0.74 1.76 -2.86; Si 1.38 -2.08 -5.19; Ti -1.41 -0.62 -2.36; Si 1.32 -0.67 -2.32; Ti 2.70 0.00 -4.60; Ti -1.38 0.64 -6.86; Si -2.87 0.02 -4.61; Si 1.36 0.67 -7.00"}}], "run_times": ["rev-vdW-DF2 single points on a crystal at several volumes in VASP, 2 runs (2 to 6 atoms): 395 to 784 s each on 16 vCPUs (AMD EPYC).", "RPBE single points on a crystal at several volumes in VASP, 2 runs (2 to 6 atoms): 23 to 281 s each on 16 vCPUs (AMD EPYC).", "BEEF-vdW single points on a crystal at several volumes in VASP, 2 runs (2 to 6 atoms): 395 to 917 s each on 16 vCPUs (AMD EPYC).", "r²SCAN+rVV10 single points on a crystal at several volumes in VASP, 2 runs (2 to 6 atoms): 367 to 1,004 s each on 16 vCPUs (AMD EPYC).", "a search with the learned potential PET-MAD, 5 runs (60 atoms): 42 to 71 s each on 16 vCPUs (AMD EPYC, Intel Xeon).", "rev-vdW-DF2 relaxation of a slab in VASP, with the learned potential PET-MAD choosing the steps, 6 runs (60 atoms): 890 to 1,671 s each on 16 vCPUs (AMD EPYC, Intel Xeon).", "rev-vdW-DF2 single point on a slab in VASP, with Bader's charges by critic2, 10 runs (60 atoms): 554 to 3,232 s each on 16 vCPUs (AMD EPYC, Intel Xeon).", "RPBE, BEEF-vdW and r²SCAN+rVV10 single points on a slab in VASP, 5 runs (60 atoms): 2,307 to 5,520 s each on 16 vCPUs (AMD EPYC).", "rev-vdW-DF2 test for spin in VASP, 5 runs (60 atoms): 1,424 to 6,597 s each on 16 vCPUs (AMD EPYC, Intel Xeon).", "rev-vdW-DF2 relaxation of a molecule, and its single points in four functionals, in VASP, 2 runs (2 to 4 atoms): 132 to 197 s each on 16 vCPUs (AMD EPYC)."]}